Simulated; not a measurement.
{"formula": "Ba2OSe", "space_group": "Pmn2_1", "property": "point defect", "of": {"defect": "N on O's site"}, "method": {"name": "HSE06 supercell at one k-point, with the atoms held where r²SCAN+rVV10 left them after a search in PBEsol, and corrected for its size", "program": "VASP 6.6.1, with our DFT code for the band gap and the permittivities, and pydefect 0.10.1 for the correction"}, "notes": ["Charges from +3 to −1 were calculated, in a supercell of 48 atoms whose images lie 10.7 Å apart. There, at one mean-value k-point, away from Γ, VASP relaxed 24 defect structures with PBEsol, and then, with r²SCAN+rVV10, the best at each charge that the defect held. A relaxation stops, often at its first step in the second functional, once it is predicted to gain under 4 meV more in the first or 8 meV in the second, and that gain is counted. One that runs out of steps may have up to 50 meV left. The size correction (after Kumagai and Oba) uses a static permittivity of 13 to 22 by axis.", "Only the nearest neighbours are listed, so longer bonds may be left out.", "The remaining notes are on the crystal's structure and ground state.", "The gap in r²SCAN+rVV10 is typically 20 to 30% too narrow, by our tests."], "caution": "Some of these results are doubtful; see the notes after them.", "values": {"host_band_gap_eV": 2.9, "transition_levels": [{"charges": "+2/0", "above_valence_band_eV": 0.45, "below_conduction_band_eV": 2.45}, {"charges": "0/-1", "above_valence_band_eV": 1.4, "below_conduction_band_eV": 1.5}]}, "structure": {"cell": {"a": 4.107, "b": 8.483, "c": 6.553}, "sites": [["Ba", "2a", 0, 0.07, 0], ["Ba", "2a", 0, 0.6508, 0.0856], ["O", "2a", 0, 0.1251, 0.6207], ["Se", "2a", 0, 0.6479, 0.5933]], "relaxed_in": "r²SCAN+rVV10", "starting_structure": "a calculated one from the Open Quantum Materials Database"}, "ground_state": {"method": "r²SCAN+rVV10", "program": "our DFT code", "energy_above_hull_meV_per_atom": 104, "magnetic_order": "none"}, "notes_on_the_results": {"notes": ["VASP then ran HSE06 on four of the defect's structures and on the perfect cell, with the atoms held. Those are the states that were stable in r²SCAN or might become so, and the hybrid hasn't tested any other charge. The valence-band top is the perfect cell's highest level, moved by r²SCAN's step from its k-point to the true top, and the gap of 2.9 eV is HSE06's by our DFT code.", "As the Fermi level rises through the gap, the defect's charge goes from +2 to 0, then −1. (+2/0) lies 0.45 eV above the valence-band top and 2.45 eV below the conduction-band bottom. It takes more than one electron at once (negative U), and there the charge +1 lies 0.30 eV higher. (0/−1) lies 1.40 eV above the valence-band top and 1.50 eV below the conduction-band bottom.", "Counting from the valence-band top, the study from r²SCAN+rVV10's energies, in the same gap, has (+2/0) at 0.26 eV; (0/−1) at 1.34 eV.", "At a charge of −1, it has 5 Ba at 2.56 to 2.76 Å, where O had 5 Ba at 2.53 to 2.81 Å. At a charge of 0, with one unpaired electron and 84% of the atoms' spin on one N, it has 5 Ba at 2.70 to 2.94 Å, where O had 5 Ba at 2.53 to 2.81 Å. At a charge of +2, with one unpaired electron and 92% of the atoms' spin on one N and one O, it has 1 O at 1.36 Å and 3 Ba at 2.76 to 2.95 Å, where O had 5 Ba at 2.53 to 2.81 Å (of which 2 Ba are now 2.88 to 3.07 Å away), and one O atom has moved 3.0 Å towards the defect's site.", "In the study in r²SCAN, the last hole at a charge of +2 is bound hardly more deeply, if at all, than one that traps itself in the perfect crystal, which gains 0.17 eV with its self-interaction avoided. So it may belong or pass to the host, and that charge may not be stable. HSE06 often makes so wide a gap too narrow, by a few tenths of an eV or, in the widest, by over 2 eV, so levels may lie further from one edge or both than is given, and one just inside the true gap may be missed.", "The remaining notes are on the crystal's structure and ground state.", "Another structure of this formula, one built by analogy with a form of Ba₂OTe, in space group P4/nmm, lies 75 meV per atom below the crystal."], "on_the_method": {"known_error": "Only two deep acceptors' levels were checked, which were 0.06 and 0.13 eV deeper than measured."}}, "run_times": {"this_property": ["Our DFT code, r²SCAN single point, 2 runs (8 atoms): 15 s (54 k-points) and 27 s (168 k-points) on 4 vCPUs (Intel Xeon).", "Our DFT code, r²SCAN single point with band energies, 3 runs (8 atoms): from 15 s (54 k-points, bands at 4 k-points) to 45 s (54 k-points, bands at 84 k-points) on 4 vCPUs (Intel Xeon), summing to 77 s.", "Our DFT code, HSE06 single point with band energies (8 atoms, 54 k-points, bands at 4 k-points): 80 s on 16 vCPUs (Intel Xeon).", "Our DFT code, r²SCAN DFPT Γ-point phonons, permittivity and Born charges with their ground state (8 atoms, 72 k-points, further k-points of its own for the field's response): 55 s on 16 vCPUs (Intel Xeon).", "pydefect, finite-size charge corrections, 29 runs: 2 to 3 s each on 4 vCPUs (AMD EPYC), summing to 63 s.", "Its runs, timed or not, include those on the perfect crystal, and the semilocal search for the defect's structures."]}}